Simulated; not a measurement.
{"formula": "Bi4Se3", "space_group": "R-3m", "property": "dilute substitutional solute", "of": {"solute": "B", "on_the_site_of": "Se"}, "method": {"name": "r²SCAN+rVV10 supercell, relaxed in a fixed cell and corrected for its strain", "program": "dft", "known_error": "In pure non-magnetic metals, plain r²SCAN missed 22 measured heats of solution by 0.13 eV on average and up to 0.5, 32 changes of volume by 0.6 Å³ and up to 3.8, with transition metals' the worst, and 18 bindings with a vacancy by 0.07 eV and up to 0.2, and all three heats at saturation were 0.3 to 0.7 eV too high; no compound was checked."}, "notes": ["One atom of B took the place of one of Se in a supercell of 49 atoms that repeats every 11.3 Å, and the atoms were relaxed in the fixed cell. Each of two unlike sites was calculated.", "An element's sites are numbered in the order in which the structure lists them.", "The values leave out spin–orbit coupling."], "caution": "Some of these results are doubtful; see the notes after them.", "values": {"heat_of_solution_from_its_element_eV": null, "heat_of_solution_at_saturation_eV": null, "change_of_volume_Å3_per_solute_atom": null}, "structure": {"cell": {"a": 4.269, "c": 40.779}, "sites": [["Bi", "6c", 0, 0, 0.1456], ["Bi", "6c", 0, 0, 0.2879], ["Se", "3a", 0, 0, 0], ["Se", "6c", 0, 0, 0.4156]], "relaxed_in": "r²SCAN+rVV10", "starting_structure": "a measured one from the Crystallography Open Database"}, "ground_state": {"method": "r²SCAN+rVV10", "program": "dft", "energy_above_hull_meV_per_atom": 5, "magnetic_order": "none"}, "notes_on_the_results": {"notes": ["With the B on Se1 or Se2, a check fails. It seems to shift the Fermi level of so small a supercell, which can make its energy far too high. So the numbers below are only as calculated, and none counts as a value.", "Its heat of solution on Se1 is 3.01 eV, counted from α-rhombohedral B (space group R-3m). That is for the growth of the host that favours the solute most, with a chemical potential, counted from the element at 0 K, of −0.73 eV for Se, in equilibrium with elemental Bi and solid Bi₂Se₃ from the Materials Project. The heat would be 3.06 eV on Se2. None of the compounds of B that were calculated would form first in that growth, so the heat at saturation is the same. The higher the heat at saturation, the less dissolves there. The other elements' sites weren't calculated, and may be cheaper.", "With the B on Se1, relaxing moves the nearest atoms: 6 Bi by 0.40 Å inwards on average. The B stays on the site, and as nearest neighbours has 6 Bi at 2.66 to 2.70 Å. By the cell's stress and the host's bulk modulus, each atom of B would shrink the crystal by 21.3 Å³, or 70% of a mean atom's volume. For the fixed cell's strain, 0.04 eV has been taken off its energy there. For a large misfit, larger cells changed the heats by up to 0.2 eV in our three tests, and may change them by more. This state has no moments, and no run started with one on the solute.", "No site between the atoms was calculated. Each cell was relaxed again after the B had been pushed 0.3 Å off its place, so that no symmetry could hold it. That gained no more than 0.02 eV. A lower form may still have been missed. Zero-point motion and the entropy of vibrations are left out.", "Only the neutral solute was calculated. The host's bands only touch or overlap slightly, so the real crystal may have a gap, and a charged solute may then cost less.", "The remaining notes are on the crystal's structure and ground state.", "The ground state's bands, in r²SCAN+rVV10, touch or overlap only slightly, and that functional can close a real gap."]}, "run_times": {"this_property": ["Choice of a supercell: 3 s on 16 vCPUs (AMD EPYC).", "r²SCAN+rVV10 single point (7 atoms, 700 k-points): 36 s on 16 vCPUs (AMD EPYC).", "r²SCAN+rVV10 single point, 4 runs: from 33 s (7 atoms, 700 k-points) to 3.6 min (49 atoms, 100 k-points) on 16 vCPUs, summing to 7.7 min.", "r²SCAN+rVV10 relaxation in a fixed cell, 6 runs (49 atoms, 18 k-points): from 59 s (5 steps) to 2.4 min (7 steps) on 16 vCPUs (AMD EPYC), summing to 10 min.", "Together these used 4.9 vCPU-hours.", "Its runs, timed or not, include those on the perfect crystal, but not any shared ones behind its elements' energies and its competing phases."]}}